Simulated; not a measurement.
{"formula": "Ag3Br3F", "space_group": "Cmcm", "property": "optical response and colour of a metal", "method": {"name": "r²SCAN+rVV10", "program": "dft", "known_error": "In our tests on 21 metals, its reflectance near 633 nm missed the measured one by 4 percentage points in the median, but by 19 to 28 in copper, TiN and AuAl₂, and in an earlier test by 38 in VN."}, "notes": ["The spectrum is that of independent particles, without local fields or spin–orbit coupling. The free electrons' damping isn't calculated, but taken as 0.1 eV. The transitions between bands are smeared by 0.1 eV, and their lifetimes, which would smooth peaks and dips, are left out.", "A reflectance is a flat surface's at normal incidence, and the colour is that of its mirror reflection in daylight. They and ε are means over polarisations. The film is free-standing and has that mean ε, and the sunlight is AM1.5G. The sphere is far smaller than the wavelength, and a value for a range is a mean over photon energy. The dip is the lowest clear local minimum from 390 to 750 nm, and its place is only rough.", "r²SCAN+rVV10 puts the filled d bands of Ag too high, so any transitions from them begin too low, in a true metal by some tenths of an eV.", "The lowest plasmon is taken as the first energy at which ε₁ rises through zero with an ε₂ under 2, or under 5 if that zero is sharp. The strongest peak of energy loss can lie far higher."], "caution": "The crystal's structure or ground state is in some doubt; see the notes after the results.", "structure": {"cell": {"a": 9.587, "b": 12.14, "c": 5.462}, "sites": [["Ag", "4c", 0, 0.1301, 0.25], ["Ag", "8g", 0.2188, 0.376, 0.25], ["Br", "4c", 0, 0.8829, 0.25], ["Br", "8g", 0.2168, 0.6221, 0.25], ["F", "4c", 0, 0.3281, 0.25]], "relaxed_in": "r²SCAN+rVV10", "starting_structure": "a calculated one from the Alexandria database"}, "values": {"unscreened_plasma_energy_of_free_electrons_eV": 2.56, "least_unscreened_plasma_energy_over_polarisations_eV": 0.41, "polarisation_of_plasmon_and_onset": "along c", "lowest_plasmon_eV": 2.02, "interband_onset_eV": null, "width_of_clear_window_above_plasmon_eV": 2.02, "reflectance_percent": {"450 nm": 9, "550 nm": 7, "633 nm": 20, "650 nm": 24}, "permittivity_at_633_nm": {"ε1": 1.5, "ε2": 0.9}, "dip_in_reflectance": {"wavelength_nm": 500, "reflectance_percent": 6}, "interband_ε2": {"0.5 eV": 9.6, "0.75 eV": 9.7, "1 eV": 3.1, "1.25 eV": 1.2, "1.5 eV": 0.79, "2 eV": 0.75, "3 eV": 0.6, "5 eV": 3.6}, "colour_CIELAB": {"L*": 35, "a*": 21, "b*": 1, "C*": 21}, "sunlight_absorbed_by_an_opaque_piece_percent": 68, "daylight_through_a_10_nm_film_percent": 93, "width_of_hyperbolic_range_eV": 1.59, "absorption_of_a_small_sphere_in_water_um2_per_um3": {"400 to 700 nm": 5.6, "700 to 1350 nm": 25}, "mean_interband_ε2_from_800_to_2500_nm": 4.6}, "ground_state": {"method": "r²SCAN+rVV10", "program": "dft", "energy_above_hull_meV_per_atom": 15, "magnetic_order": "none"}, "notes_on_the_results": {"notes": ["The free electrons' plasma energy is 2.56 eV (1.6 along a, 0.4 along b and 4.1 along c). The plasmon is given for light polarised along c, where the crystal conducts best. With the transitions between bands, the lowest plasmon lies at 2.02 eV, where that polarisation's ε₁ rises through zero and ε₂, with the free electrons' part, is 0.51. By axis, the lowest plasmons are: 1.57 eV along a, none under 8 eV along b and 2.02 eV along c.", "Up to 8 eV, the mean ε₂ of the transitions between bands has local peaks of 0.60 at 3.0 eV and 5.8 at 5.7 eV. For light polarised along c, the ε₂ of the transitions between bands is already over 1 at 0.3 eV, the lowest energy that is looked at, so no onset is given. But it falls under 1 higher up. Counting only energies below 5 eV, it stays there longest from 1.08 eV, and that stretch ends at 4.05 eV. It stays under 1 from the plasmon up to 4.05 eV, which is a clear window of 2.02 eV.", "At 633 nm, by axis, ε is 0.63 + 2.0i along a, 4.2 + 0.14i along b and −0.29 + 0.56i along c. Depending on the polarisation, it reflects 14% along a, 12% along b and 33% along c, a contrast of 21 points.", "Between 0.5 and 5 eV, a small sphere of it in water absorbs with its most prominent peak at 1.56 eV, where its cross-section for each volume is 104 μm² per μm³ and ε is −3.6 + 0.58i for the polarisation that absorbs most. The sphere's plasmon needs ε₁ near −3.5 and a small ε₂.", "From 0.31 eV to 1.90 eV the crystal is hyperbolic: ε₁ is negative for one polarisation and positive for another, and in both larger in size than ε₂. The loss matters least at 1.36 eV, where ε is −2.1 + 2.5i along a, 3.7 + 0.32i along b and −6.3 + 0.97i along c. Its lower end is set by the positive ε₁, and just beyond it ε is 3.0 + 3.1i along b. Its upper end is set by the negative ε₁, and just beyond it ε is −0.52 + 0.55i along c.", "The remaining notes are on the crystal's structure and ground state.", "By the formula's charges, there are holes on its Ag or its anions, which r²SCAN+rVV10 may spread too far. So the real crystal may have moments or a gap, as most other salts with such holes do in our calculations."]}, "run_times": {"this_property": ["r²SCAN+rVV10 single point with independent-particle optics (14 atoms, 192 k-points, 96-point k-mesh for the optics, 176 bands, k·p interpolation between the k-points): 38 s on 16 vCPUs (AMD EPYC)."]}}